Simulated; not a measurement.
{"formula": "EuBi2O4Br", "space_group": "P4/mmm", "property": "phonon spectrum", "method": {"name": "harmonic phonons by finite displacements in r²SCAN", "program": "The DFT code for the forces and phonopy 4.13 for the interpolation, with our own scripts for the force constants and sums", "known_error": "In our tests of r²SCAN on magnetic insulators, mostly with a U, the highest optical frequency at Γ, without any longitudinal shift, was typically 1% from the measured one and at worst 35% (17 crystals), and the entropy, which lacks the spins' part, up to 22% too low (4)."}, "notes": ["The force constants are from frozen waves at 8 distinct wavevectors, on a superlattice that is at least 7 Å across.", "Its magnetic state has less symmetry than its space group, as has any distortion that comes with it, which can split modes, and where it makes two kinds of one named point, the softer is listed.", "The LO–TO splitting is from Born charges and ε∞ found by perturbation theory with PBEsol+U, on the crystal as relaxed in PBEsol+U, with a U of 8.8 eV on Eu, so the longitudinal modes and the highest frequency are less sure than the rest.", "The sums over the modes are given whether or not the crystal survives to each temperature, and leave out anharmonicity, thermal expansion and the spins' part.", "An instability between the calculated wavevectors could be missed, as could a weak one to a uniform strain.", "The Debye temperature is that of a Debye spectrum with the same mean frequency, and can lie far from the usual one, which rests on the sound waves.", "Wavevectors q are in the reciprocal axes of the conventional cell.", "The vibrations are calculated without spin–orbit coupling, which can shift them with such heavy atoms.", "The remaining notes are on the crystal's structure and ground state.", "r²SCAN puts Eu's filled 4f levels too high, which narrows the gap of a compound of divalent Eu or closes it, and its volume can be 5% too small. It also binds trivalent Eu too weakly, by about 0.6 eV for each Eu atom beyond its usual error, in our test against measurement.", "Beside the open 4f shell of trivalent Ce, Eu or Yb, the gap in r²SCAN usually opens at the 4f levels, and was 4 to 8 times too narrow in our tests on five oxides.", "r²SCAN can choose the wrong magnetic order, or give one to a crystal that really has none."], "caution": "Some of these results are doubtful; see the notes after them.", "structure": {"cell": {"a": 3.911, "c": 9.298}, "sites": [["Eu", "1a", 0, 0, 0], ["Bi", "2h", 0.5, 0.5, 0.2702], ["O", "4i", 0, 0.5, 0.1534], ["Br", "1b", 0, 0, 0.5]], "relaxed_in": "r²SCAN", "starting_structure": "a measured one from the Crystallography Open Database"}, "values": {"has_imaginary_modes": false, "highest_frequency_cm-1": 565, "optical_frequencies_at_gamma_cm-1": [56, 56, 66, 66, 81, 110, 110, 118, 191, 267, 267, 281, 282, 314, 397, 415, 439, 439, 441, 441, 523], "frequencies_at_zone_boundary_cm-1": {"Z": [22, 22, 41, 50, 50, 67, 67, 88, 110, 110, 130, 191, 266, 266, 282, 283, 315, 397, 439, 439, 442, 442, 509, 522], "X": [67, 68, 71, 73, 80, 87, 96, 100, 112, 143, 172, 177, 260, 365, 370, 371, 375, 376, 378, 401, 424, 474, 474, 490], "R": [67, 68, 71, 75, 85, 87, 88, 106, 112, 132, 176, 176, 260, 367, 370, 371, 374, 377, 378, 400, 426, 469, 473, 494], "M": [79, 96, 96, 102, 103, 112, 124, 125, 134, 134, 186, 186, 222, 237, 256, 262, 271, 272, 357, 357, 450, 517, 538, 565], "A": [80, 96, 96, 103, 104, 118, 119, 124, 133, 133, 186, 186, 222, 237, 256, 262, 271, 273, 357, 357, 453, 515, 546, 558]}, "dispersion_cm-1": {"(ζ, 0, 0)": {"ζ = 0": [0, 0, 0, 56, 56, 66, 81, 82, 110, 116, 118, 191, 267, 267, 281, 314, 397, 406, 415, 439, 439, 441, 508, 523], "ζ = 1/8": [20, 31, 46, 59, 67, 69, 78, 84, 110, 112, 131, 182, 278, 281, 291, 316, 392, 406, 411, 436, 439, 449, 507, 518], "ζ = 1/4*": [32, 53, 63, 69, 80, 82, 90, 96, 111, 116, 154, 176, 299, 306, 317, 332, 379, 390, 425, 428, 430, 453, 480, 510], "ζ = 3/8*": [59, 64, 66, 70, 78, 88, 94, 105, 112, 134, 171, 172, 274, 342, 349, 356, 373, 380, 405, 415, 428, 467, 472, 498], "ζ = 1/2": [67, 68, 71, 73, 80, 87, 96, 100, 112, 143, 172, 177, 260, 365, 370, 371, 375, 376, 378, 401, 424, 474, 474, 490]}, "(ζ, ζ, 0)": {"ζ = 0": [0, 0, 0, 56, 56, 66, 81, 82, 110, 116, 118, 191, 267, 267, 281, 314, 397, 406, 415, 439, 439, 441, 508, 523], "ζ = 1/8*": [13, 40, 66, 70, 70, 77, 81, 91, 105, 123, 134, 181, 266, 277, 311, 325, 396, 399, 420, 420, 424, 456, 495, 526], "ζ = 1/4*": [54, 72, 79, 81, 87, 95, 98, 102, 121, 152, 156, 166, 258, 269, 300, 340, 362, 366, 392, 413, 422, 483, 493, 541], "ζ = 3/8*": [79, 92, 92, 94, 94, 99, 114, 124, 125, 150, 177, 179, 238, 262, 280, 281, 295, 297, 370, 379, 442, 507, 527, 557], "ζ = 1/2": [79, 96, 96, 102, 103, 112, 124, 125, 134, 134, 186, 186, 222, 237, 256, 262, 271, 272, 357, 357, 450, 517, 538, 565]}, "(0, 0, ζ)": {"ζ = 0": [0, 0, 0, 56, 56, 66, 66, 109, 110, 110, 118, 192, 267, 267, 281, 282, 314, 397, 439, 439, 441, 441, 516, 523], "ζ = 1/8*": [8, 8, 14, 55, 55, 66, 66, 105, 110, 110, 121, 192, 267, 267, 282, 282, 315, 397, 439, 439, 441, 441, 514, 523], "ζ = 1/4*": [15, 15, 27, 53, 53, 67, 67, 98, 110, 110, 125, 192, 266, 266, 282, 282, 315, 397, 439, 439, 442, 442, 512, 523], "ζ = 3/8*": [20, 20, 37, 51, 51, 67, 67, 91, 110, 110, 129, 191, 266, 266, 282, 283, 315, 397, 439, 439, 442, 442, 510, 522], "ζ = 1/2": [22, 22, 41, 50, 50, 67, 67, 88, 110, 110, 130, 191, 266, 266, 282, 283, 315, 397, 439, 439, 442, 442, 509, 522]}}, "density_of_states": {"bin_width_cm-1": 40, "percent_of_modes": [1, 15, 21, 6, 7, 0, 6, 7, 6, 9, 9, 4, 6, 3, 0]}, "mean_frequency_cm-1": 245, "mean_frequency_by_element_cm-1": {"Eu": 138, "Bi": 111, "O": 380, "Br": 83}, "debye_temperature_of_the_mean_frequency_K": 470, "widest_gap_cm-1": 30, "branch_groups": [{"branches": 12, "range_cm-1": [0, 192], "kinetic_energy_percent": {"Bi": 48, "Br": 25, "Eu": 24}}, {"branches": 12, "range_cm-1": [222, 565], "kinetic_energy_percent": {"O": 98}}], "zero_point_energy_meV_per_atom": 45.6, "vibrational_free_energy_meV_per_atom": {"50 K": 45, "100 K": 41, "200 K": 25, "298 K": 0, "600 K": -118, "1000 K": -333}, "vibrational_entropy_J_per_K_mol_atoms": {"50 K": 3.7, "100 K": 10.1, "200 K": 20.8, "298 K": 28.9, "600 K": 45.0, "1000 K": 57.4}, "isochoric_heat_capacity_J_per_K_mol_atoms": {"50 K": 6.6, "100 K": 12.2, "200 K": 18.7, "298 K": 21.6, "600 K": 24.0, "1000 K": 24.6}, "isochoric_specific_heat_at_298_K_J_per_g_K": 0.242, "mean_on_site_force_constant_N_per_m": {"Eu": 202, "Bi": 200, "O": 144, "Br": 34}, "rms_displacement_along_one_axis_at_298_K_Å": null, "rms_displacement_along_one_axis_at_0_K_Å": null, "rms_displacement_by_axis_at_298_K_Å": null}, "ground_state": {"method": "r²SCAN", "program": "dft", "energy_above_hull_meV_per_atom": 0, "magnetic_order": "antiferromagnetic"}, "notes_on_the_results": {"notes": ["No mode is imaginary at the wavevectors that were calculated. Between them the interpolation dips to 8i cm⁻¹ in a few modes, which is probably its own error. Calculated directly at q = (1/8, 0, 0), where it gave 6i, the lowest mode is 20 cm⁻¹.", "The optical frequencies at Γ are without the shift of the longitudinal modes, which takes none above the highest.", "The zone's boundary is listed only where a wave doubles the cell. The softest mode there has 69% of its kinetic energy on Bi and 22% on Eu, and moves the atoms mostly perpendicular to c.", "The displacements are unsettled and may be far off, and the sums at 50 to 200 K are less sure than the rest, since they rest on the longest waves, which the interpolation makes too soft.", "The forces are those of its calculated antiferromagnetic order at 0 K.", "The dispersion's lines are in the reciprocal axes of the conventional cell, and run from Γ up to the wave that doubles the primitive cell. A point with * is interpolated, which is least sure for the lowest branches, and can make a real mode imaginary. At ζ = 0 the longitudinal modes have their shift for that direction. On a superlattice under 10 Å across, a low mode with * can be off by half or more, as one was in our test of HfVGe. The moments make some equivalent directions unlike. Each line is only one of those, and its indices don't say which. Here the interpolation may well make the lowest modes too soft.", "The remaining notes are on the crystal's structure and ground state.", "Its Eu has a moment of about 6 μB, which marks it as trivalent, or nearly so. The real trivalent ion has no moment in its ground state, since its orbital moment, which is left out here, cancels its spin. r²SCAN also puts its one empty majority-spin 4f level at or just above the Fermi level, which closes any real gap or makes it far too narrow."]}, "run_times": {"this_property": ["r²SCAN single point, 45 runs (spin-polarised): from 18 s (16 atoms, 240 k-points) to 16 min (128 atoms, 40 k-points) on 16 vCPUs (AMD EPYC), summing to 1.7 h.", "PBEsol+U single point, 4 runs (16 atoms, spin-polarised): from 7 s (18 k-points, light settings) to 12 s (32 k-points) on 4 vCPUs (AMD EPYC), summing to 40 s.", "PBEsol+U search for the lowest filling of the orbitals, 2 runs (16 atoms, 12 k-points, spin-polarised, light settings): 7 to 30 s each on 4 vCPUs (AMD EPYC).", "PBEsol+U relaxation (16 atoms, 32 k-points, spin-polarised, 6 steps): 27 s on 4 vCPUs (AMD EPYC).", "PBEsol+U relaxation (16 atoms, 128 k-points, spin-polarised, 2 steps): 15 s on 16 vCPUs (AMD EPYC).", "PBEsol+U single point with band energies, 2 runs (16 atoms, 128 k-points, spin-polarised): 12 s (bands at 16 k-points) and 16 s (bands at 65 k-points) on 16 vCPUs (AMD EPYC).", "PBEsol+U DFPT permittivity and Born charges with their ground state (16 atoms, 80 k-points, further k-points of its own for the field's response, spin-polarised): 2.3 min on 16 vCPUs (AMD EPYC).", "phonopy, phonon spectrum and thermal properties from given force constants (8 atoms): 2 s on 4 vCPUs (AMD EPYC).", "phonopy, phonon density of states from given force constants (8 atoms): 2 s on 4 vCPUs (AMD EPYC).", "phonopy, phonon dispersion from given force constants (8 atoms): 2 s on 4 vCPUs (AMD EPYC).", "Together these used 28 vCPU-hours."]}}